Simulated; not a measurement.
{"material": "amorphous SiO₂/largely crystalline HfO₂ with an oxide layer of 75% Ac and 25% Pb", "family": "dipole layers between amorphous silica and largely crystalline hafnia", "design": {"dopant": "Pb", "codopant": "Ac", "share": 75}, "added_cations_1e14_per_cm2": {"Ac": 5.44, "Pb": 1.81}, "method": "Learned potentials made this structure. NEP89 quenched the two films, and PET-MAD relaxed them, and then, with every mass set to 25 u, melted the middle of the stack at 5000 K, held it at 3200 K for 4.5 ps, cooled it to 1400 K in 9 ps and then to 100 K, and relaxed it. r²SCAN at 500 eV (PAW, Γ point, dipole correction) then relaxed it for up to 12 steps, towards 0.12 eV/Å. Atoms tagged 0 stayed where the potentials put them, and those tagged 2 moved as one body. The undoped stacks' and crystalline oxides' values were calculated beforehand in the DFT code, with the same PAW files. A threshold shift is the vacuum step of a blank, which is the same stack with a layer of HfO₂, less this stack's.", "check_against_measurements": "This method missed its check: for six elements, differences between mean shifts were 0.32 V off, where 0.25 was allowed and predicting no change gives 0.44. That supports a large change's direction, and not its size. The other quantities are unchecked. No measured shift was compared for Ac. No measured shift was compared for Pb.", "limits": "There is no silicon channel, gate metal or fixed charge, and the layer was put at the interface by hand. The potentials have no explicit long-range electrostatics. PET-MAD's energies favour large dipoles more than r²SCAN's do, so it probably exaggerates differences between layers. The slab's free faces can set its gap. The melt's height is fixed by an assumed volume for each oxide, which the added thickness mostly repeats.", "note": "This is one small glass. Its step scatters from glass to glass by 0.6 to 1.2 V, depending on the layer, so only the mean of many is a prediction. A state's shares are as the DFT code divides it among the atoms, and another division would give other shares.", "zero_of_the_shifts": "The blank only adds HfO₂ to HfO₂, which should shift nothing, yet its vacuum step lies 0.26 ± 0.05 V from that of the stack with no layer, for an unknown cause. So the zero of these shifts is unsure by about that much, and those from the blank were mostly more negative than the measured ones.", "threshold_shift_of_all_cells_V": {"mean": -0.815, "standard_error": 0.072, "cells": 127, "mean_from_the_stack_with_no_layer": -0.549}, "r2SCAN": {"vacuum_step_hafnia_less_silica_eV": 0.011, "slab_gap_eV": 2.869, "highest_filled_state_shares": {"O": 0.96, "Si": 0.0, "Hf": 0.04, "Ac": 0.01, "Pb": 0.0}, "lowest_empty_state_shares": {"O": 0.37, "Si": 0.01, "Hf": 0.02, "Ac": 0.02, "Pb": 0.59}, "threshold_shift_V": -1.656, "largest_force_left_eV_per_angstrom": 0.286, "dopants": {"Ac": {"effective_coordination_number": 5.58, "oxygen_bond_angstrom": 2.498, "share_of_its_oxygens_on_Si": 0.13, "share_of_its_oxygens_on_Hf": 0.87}, "Pb": {"effective_coordination_number": 2.43, "oxygen_bond_angstrom": 2.222, "share_of_its_oxygens_on_Si": 0.4, "share_of_its_oxygens_on_Hf": 0.8}}, "Si_O_Si_bridges": 45, "oxygens_on_one_Si": 6, "O_O_bonds": 0}, "structure_from_the_learned_potentials": {"cell_angstrom": [10.5, 10.5, 30.0], "elements": "O O O O O O Si Si Si O O O Si O Si Si Si Si O O O O O Si O O O Si O O Si O O O Si O O O Si O O Si O O O O O Si Si O Si O O O O O Si O O Si O Si O Si Si Si O O Si O O O O Hf Hf O Hf Hf O O Hf O O O Hf O O O O O O O Hf O Hf O O O O O Hf Hf O O O Hf Hf Hf O Hf O Hf O O O Hf O Hf O O O O O Hf O O O O O Hf O O Hf O Hf O O O Hf O O Hf Hf O O Ac O O Ac O O O O Pb O Ac Pb O O Ac O Ac Ac", "tags": "1100110000001101000110000111010110110110110000010000101110000101010101111222211212222121212221212122212221121111211212122121111222121111111122121111111111111111111", "positions_angstrom": [[0.742, 5.572, 12.138], [3.03, 5.234, 10.72], [2.245, 6.961, 6.027], [9.739, 0.756, 5.24], [2.677, 9.762, 11.41], [7.512, 10.291, 9.7], [4.377, 3.445, 6.808], [8.325, 4.834, 6.589], [2.793, 5.748, 6.955], [3.972, 4.904, 6.176], [1.731, 2.239, 8.879], [9.006, 8.667, 5.568], [6.181, 5.2, 13.622], [6.535, 7.219, 16.77], [6.05, 4.673, 8.817], [8.413, 0.87, 10.524], [5.438, 9.182, 6.645], [8.047, 7.608, 6.365], [8.058, 1.578, 7.011], [1.023, 1.174, 11.278], [2.6, 3.951, 13.18], [2.16, 9.079, 7.778], [0.265, 2.458, 6.817], [9.608, 6.411, 8.6], [4.755, 3.789, 8.369], [7.084, 4.06, 9.903], [4.071, 7.57, 10.748], [1.1, 10.032, 11.363], [3.973, 8.956, 5.969], [6.348, 3.952, 12.559], [6.451, 1.424, 6.889], [7.466, 1.999, 11.304], [4.708, 8.902, 12.798], [10.213, 9.863, 7.448], [10.15, 4.88, 11.161], [9.575, 1.585, 9.644], [1.187, 9.284, 5.37], [5.467, 5.95, 9.561], [4.113, 10.199, 11.924], [9.506, 5.06, 7.701], [9.552, 6.016, 10.161], [2.395, 5.242, 12.276], [5.422, 9.258, 8.288], [1.712, 4.614, 7.427], [3.032, 2.526, 6.695], [6.487, 8.022, 6.238], [5.645, 2.652, 6.177], [3.891, 6.282, 9.779], [9.346, 2.083, 6.151], [3.34, 6.514, 8.268], [2.411, 8.58, 6.242], [6.914, 4.845, 7.436], [5.652, 6.469, 12.732], [8.411, 7.38, 7.974], [0.515, 9.437, 9.947], [8.861, 0.069, 11.82], [0.578, 2.13, 10.038], [0.404, 7.352, 8.371], [8.251, 6.157, 5.652], [1.647, 2.975, 7.449], [6.047, 0.08, 6.085], [4.353, 7.367, 12.344], [5.942, 1.275, 8.422], [7.424, 3.623, 11.401], [10.173, 9.781, 5.826], [5.935, 10.412, 9.285], [8.738, 3.546, 5.667], [5.104, 10.48, 10.664], [0.667, 8.96, 8.391], [4.208, 0.92, 12.944], [0.442, 9.23, 12.617], [7.585, 5.575, 14.386], [2.057, 4.918, 21.154], [2.069, 4.467, 23.227], [9.066, 4.461, 23.233], [0.317, 0.326, 22.936], [0.322, 7.051, 24.329], [7.157, 6.735, 20.745], [5.247, 7.406, 20.394], [7.32, 5.576, 22.948], [0.176, 1.041, 17.029], [7.32, 0.327, 22.942], [5.571, 5.907, 24.76], [0.301, 3.048, 22.744], [3.818, 1.798, 24.328], [0.473, 5.248, 19.02], [2.067, 0.658, 24.746], [1.006, 0.432, 15.147], [5.566, 3.095, 24.713], [1.991, 9.931, 21.107], [2.077, 8.351, 24.692], [3.836, 8.3, 22.74], [0.313, 1.799, 24.328], [8.722, 5.367, 16.79], [3.827, 7.053, 24.328], [9.086, 10.449, 21.028], [9.073, 8.348, 24.706], [5.63, 4.853, 21.187], [2.073, 5.911, 24.752], [2.061, 3.097, 24.694], [5.572, 9.712, 23.224], [0.495, 6.326, 20.652], [9.069, 0.653, 24.753], [3.822, 0.327, 22.934], [5.577, 8.349, 24.703], [7.321, 0.287, 20.126], [6.93, 1.66, 16.834], [5.572, 4.462, 23.236], [10.46, 2.448, 19.724], [3.754, 0.755, 20.72], [2.153, 1.923, 20.916], [5.708, 3.776, 19.463], [5.564, 0.652, 24.751], [0.071, 7.912, 19.426], [7.822, 1.756, 15.094], [7.316, 1.799, 24.335], [7.598, 8.367, 19.705], [9.068, 9.712, 23.226], [2.345, 7.351, 20.451], [9.075, 5.905, 24.757], [3.826, 3.048, 22.747], [2.879, 8.092, 17.706], [3.824, 5.575, 22.943], [1.905, 8.875, 19.161], [5.315, 4.792, 14.919], [4.402, 2.308, 19.579], [7.015, 5.554, 19.085], [9.06, 3.096, 24.711], [7.314, 3.046, 22.75], [2.07, 9.717, 23.22], [9.028, 5.731, 20.989], [0.318, 5.573, 22.942], [10.271, 9.31, 14.713], [3.568, 10.192, 19.106], [0.432, 0.867, 20.735], [7.163, 2.285, 19.819], [6.358, 3.56, 17.427], [5.63, 10.325, 21.056], [3.83, 6.079, 20.81], [9.004, 2.032, 17.363], [0.316, 8.298, 22.743], [7.324, 7.053, 24.335], [6.754, 5.356, 16.368], [7.326, 8.297, 22.745], [4.074, 5.026, 19.108], [6.762, 0.551, 13.623], [5.284, 1.182, 15.72], [0.401, 3.675, 10.446], [3.046, 2.112, 14.774], [9.598, 9.824, 16.541], [8.4, 9.214, 14.014], [0.724, 0.1, 18.758], [8.837, 4.276, 11.913], [9.936, 5.319, 14.882], [6.896, 0.049, 18.137], [2.159, 3.452, 19.047], [8.814, 8.386, 11.97], [1.639, 2.454, 16.828], [10.345, 7.448, 15.329], [8.965, 3.964, 18.902], [3.045, 6.614, 12.948], [5.127, 8.583, 18.19], [8.952, 7.834, 17.676]]}, "structure_after_r2SCAN": {"cell_angstrom": [10.5, 10.5, 30.0], "elements": "O O O O O O Si Si Si O O O Si O Si Si Si Si O O O O O Si O O O Si O O Si O O O Si O O O Si O O Si O O O O O Si Si O Si O O O O O Si O O Si O Si O Si Si Si O O Si O O O O Hf Hf O Hf Hf O O Hf O O O Hf O O O O O O O Hf O Hf O O O O O Hf Hf O O O Hf Hf Hf O Hf O Hf O O O Hf O Hf O O O O O Hf O O O O O Hf O O Hf O Hf O O O Hf O O Hf Hf O O Ac O O Ac O O O O Pb O Ac Pb O O Ac O Ac Ac", "tags": "1100110000001101000110000111010110110110110000010000101110000101010101111222211212222121212221212122212221121111211212122121111222121111111122121111111111111111111", "positions_angstrom": [[0.747, 5.614, 12.111], [3.04, 5.306, 10.665], [2.245, 6.961, 6.027], [9.739, 0.756, 5.24], [2.91, 10.178, 11.12], [7.666, 10.324, 9.487], [4.377, 3.445, 6.808], [8.325, 4.834, 6.589], [2.793, 5.748, 6.955], [3.972, 4.904, 6.176], [1.731, 2.239, 8.879], [9.006, 8.667, 5.568], [6.338, 5.434, 13.452], [7.006, 7.878, 16.389], [6.05, 4.673, 8.817], [8.461, 0.836, 10.487], [5.438, 9.182, 6.645], [8.047, 7.608, 6.365], [8.058, 1.578, 7.011], [1.012, 1.331, 11.271], [2.716, 4.083, 13.096], [2.16, 9.079, 7.778], [0.265, 2.458, 6.817], [9.608, 6.411, 8.6], [4.755, 3.789, 8.369], [7.08, 4.016, 9.87], [4.028, 7.674, 10.673], [1.318, 10.227, 11.253], [3.973, 8.956, 5.969], [6.4, 4.102, 12.477], [6.451, 1.424, 6.889], [7.507, 1.958, 11.297], [4.566, 8.998, 12.811], [10.213, 9.863, 7.448], [10.15, 4.916, 11.138], [9.584, 1.664, 9.64], [1.187, 9.284, 5.37], [5.488, 5.979, 9.531], [4.294, 10.354, 11.895], [9.506, 5.06, 7.701], [9.518, 6.06, 10.161], [2.416, 5.338, 12.201], [5.422, 9.258, 8.288], [1.712, 4.614, 7.427], [3.032, 2.526, 6.695], [6.487, 8.022, 6.238], [5.645, 2.652, 6.177], [3.922, 6.346, 9.761], [9.346, 2.083, 6.151], [3.34, 6.514, 8.268], [2.411, 8.58, 6.242], [6.914, 4.845, 7.436], [5.614, 6.599, 12.556], [8.411, 7.38, 7.974], [0.642, 9.509, 9.928], [8.899, -0.046, 11.729], [0.568, 2.238, 10.02], [0.404, 7.352, 8.371], [8.251, 6.157, 5.652], [1.647, 2.975, 7.449], [6.047, 0.08, 6.085], [4.3, 7.492, 12.279], [5.942, 1.275, 8.422], [7.457, 3.589, 11.375], [10.173, 9.781, 5.826], [6.059, 10.391, 9.257], [8.738, 3.546, 5.667], [5.436, 10.384, 10.729], [0.667, 8.96, 8.391], [4.538, 1.061, 12.897], [0.838, 9.499, 12.607], [7.786, 5.996, 13.976], [2.683, 5.728, 20.85], [2.685, 5.433, 22.952], [9.682, 5.427, 22.958], [0.933, 1.292, 22.661], [0.938, 8.017, 24.054], [7.736, 7.535, 20.499], [5.854, 8.245, 20.086], [7.936, 6.542, 22.674], [0.687, 1.818, 16.931], [7.936, 1.293, 22.667], [6.187, 6.873, 24.485], [0.917, 4.014, 22.47], [4.434, 2.764, 24.053], [1.037, 6.016, 18.715], [2.683, 1.624, 24.47], [1.627, 1.013, 15.087], [6.182, 4.061, 24.438], [2.617, 10.8, 20.837], [2.693, 9.317, 24.417], [4.452, 9.266, 22.465], [0.929, 2.765, 24.052], [9.25, 6.092, 16.43], [4.443, 8.019, 24.053], [9.726, 11.344, 20.774], [9.689, 9.314, 24.43], [6.236, 5.736, 20.914], [2.689, 6.877, 24.476], [2.677, 4.064, 24.42], [6.188, 10.679, 22.949], [1.091, 7.081, 20.383], [9.685, 1.619, 24.478], [4.438, 1.293, 22.659], [6.193, 9.315, 24.428], [7.937, 1.16, 19.939], [7.481, 2.361, 16.545], [6.188, 5.428, 22.961], [11.121, 2.993, 18.979], [4.352, 1.598, 20.412], [2.712, 2.784, 20.542], [6.328, 4.618, 19.198], [6.18, 1.618, 24.476], [0.705, 8.646, 19.18], [8.104, 2.224, 14.702], [7.932, 2.765, 24.06], [8.228, 9.169, 19.505], [9.684, 10.678, 22.951], [2.914, 8.175, 20.357], [9.691, 6.871, 24.482], [4.442, 4.014, 22.472], [3.56, 8.749, 17.562], [4.44, 6.541, 22.668], [2.566, 9.583, 18.962], [5.617, 5.117, 14.859], [5.035, 3.135, 19.291], [7.679, 6.366, 18.844], [9.676, 4.062, 24.436], [7.93, 4.012, 22.475], [2.686, 10.683, 22.945], [9.645, 6.46, 20.762], [0.934, 6.54, 22.668], [10.909, 9.929, 14.71], [4.166, 10.993, 18.827], [1.081, 1.628, 20.347], [7.799, 3.146, 19.662], [6.977, 4.296, 17.185], [6.209, 11.21, 20.797], [4.45, 6.926, 20.497], [9.486, 2.849, 16.895], [0.932, 9.264, 22.468], [7.94, 8.019, 24.06], [7.274, 6.029, 15.984], [7.942, 9.263, 22.47], [4.731, 5.858, 18.81], [7.049, 0.561, 13.7], [5.83, 1.358, 15.782], [0.453, 3.812, 10.311], [3.597, 2.514, 14.725], [10.128, 10.575, 16.426], [8.984, 9.513, 14.186], [1.341, 0.694, 18.506], [8.897, 4.191, 11.835], [11.001, 5.975, 15.076], [7.614, 0.887, 17.98], [2.81, 4.317, 18.677], [9.247, 8.36, 12.341], [2.122, 3.227, 16.55], [11.201, 8.123, 15.417], [9.539, 4.698, 18.596], [2.982, 6.743, 12.873], [5.775, 9.487, 17.803], [9.477, 8.536, 17.513]]}, "run_times": ["melt and quench of 2 cells with the learned potential PET-MAD, 64 runs (163 atoms): 2,033 to 6,212 s each on 4 vCPUs (AMD EPYC, Intel Xeon).", "r²SCAN relaxation, 128 runs (163 atoms): 341 to 1,994 s each on 16 vCPUs (AMD EPYC, Intel Xeon).", "HSE06 single point, 4 runs (163 atoms): 802 to 1,280 s each on 16 vCPUs (AMD EPYC, Intel Xeon)."]}